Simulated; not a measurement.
{"formula": "Ag2PdF4", "space_group": "I4/mmm", "property": "surface energy and band edges", "of": {"face": "(3 0 1)", "termination": "AgF2, with Pd at 0.51 Å beneath it as cut"}, "method": {"name": "r²SCAN on a slab, with HSE06 for the band edges that are marked so", "program": "dft", "known_error": "In our tests on ten faces, ionisation energies were on average 0.4 eV off in HSE06 and 0.8 in r²SCAN, and up to 1.1 and 1.7 too low (MgO), and seven faces' affinities 0.3 and 0.4 eV off on average, and up to 0.9 and 1.2; the surface energy is untested."}, "notes": ["The band edges are the crystal's own, and leave out the face's states in the gap.", "The cut breaks 21.3 Ag–F (2.58 Å) and 7.1 Pd–F (1.97 Å) bonds per nm², for the two new faces together.", "The slab is bare and stoichiometric. A learned potential (PET-OMat) chose its cut and starting positions, from which r²SCAN relaxed it, with its middle held. A reconstruction may have been missed.", "The remaining notes are on the crystal's structure and ground state.", "r²SCAN puts Cu's and Ag's filled d levels too high, so such a compound's gap is typically 1 to 2 eV too narrow, and can close."], "caution": "Some of these results are doubtful; see the notes after them.", "structure": {"cell": {"a": 5.867, "c": 6.097}, "sites": [["Ag", "4d", 0, 0.5, 0.25], ["Pd", "2a", 0, 0, 0], ["F", "8h", 0.2377, 0.2377, 0]], "relaxed_in": "r²SCAN", "starting_structure": "a calculated one, made by putting other elements into a structure from the Materials Project or the Crystallography Open Database and relaxing it with the learned potential PET-OMat", "slab": {"atoms": 63, "thickness_A": 16.8, "surface_cell": {"a": 5.87, "b": 10.04, "gamma": 107.0}}}, "values": {"surface_energy_J_per_m2": 0.35, "ionisation_energy_eV": 6.28, "electron_affinity_eV": 4.34, "ionisation_energy_hse06_eV": 7.34, "electron_affinity_hse06_eV": 4.04, "gap_at_face_eV": 1.52, "filled_surface_states_above_valence_top_eV": 0.42, "tensile_surface_stress_averaged_over_directions_N_per_m": 0.2, "outer_atoms_move_out_from_slab_middle_A": {"Ag": -0.17, "F": -0.49}}, "ground_state": {"method": "r²SCAN", "program": "dft", "energy_above_hull_meV_per_atom": 39, "magnetic_order": "none"}, "notes_on_the_results": {"notes": ["Relaxing forms new Pd–F bonds of 1.95 Å in place of severed ones.", "It moves F atoms by up to 2.1 Å, so the values are of a face that has rearranged, and may no longer end as it was cut.", "Another cut of this face gives 0.31 J/m².", "The remaining notes are on the crystal's structure and ground state.", "The crystal's relaxation moved far from the starting structure.", "The crystal's relaxation began in space group Cmce with 14 atoms in the primitive cell, and ended within 0.03 Å of the higher symmetry of space group I4/mmm.", "The crystal lies 39 meV per atom above another structure of this formula, one built by analogy with a form of Ag₂NiF₄, in space group P2_1/c."]}, "run_times": {"this_property": ["The learned potential PET-OMat, first guess at the structure, which DFT may not use (7 atoms): 13 s on 4 vCPUs (Intel Xeon).", "The learned potential PET-OMat, screening and relaxations of candidate slabs, 3 runs (at most 128 atoms): from 2.4 min (1 face) to 6.8 min (12 faces) on 16 vCPUs (AMD EPYC), summing to 12 min.", "r²SCAN relaxation in a fixed cell, 8 runs (cell with vacuum): from 25 s (42 atoms, 16 k-points, 2 steps) to 4.2 min (126 atoms, 4 k-points, 7 steps) on 16 vCPUs, summing to 11 min.", "r²SCAN single point, 6 runs: from 12 s (7 atoms, 96 k-points) to 49 s (28 atoms, 16 k-points, cell with vacuum) on 4 vCPUs (Intel Xeon), summing to 2.5 min.", "r²SCAN single point, 10 runs (cell with vacuum): from 20 s (49 atoms, 3 k-points) to 1.7 min (126 atoms, 4 k-points) on 16 vCPUs (Intel Xeon), summing to 7.7 min.", "r²SCAN single point with band energies, 4 runs (cell with vacuum): from 32 s (42 atoms, 16 k-points, bands at 24 k-points) to 7.9 min (126 atoms, 4 k-points, bands at 14 k-points) on 16 vCPUs (Intel Xeon), summing to 14 min.", "r²SCAN single point with band energies, 2 runs (7 atoms, bands at 1 k-point): 5 s (5×5×5 k-mesh) and 5 s (4×4×4 k-mesh) on 4 vCPUs (Intel Xeon).", "HSE06 single point with band energies (7 atoms, 5×5×5 k-mesh, bands at 4 k-points): 13 s on 16 vCPUs (AMD EPYC).", "HSE06 single point, 4 runs (cell with vacuum): from 51 s (28 atoms, 9 k-points) to 6.1 min (84 atoms, 4 k-points) on 16 vCPUs (Intel Xeon), summing to 13 min.", "Together these used 15 vCPU-hours.", "These runs were for 4 cuts of its faces together."]}}